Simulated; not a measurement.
{"step": "Ni(dmap)2* → Ni(CH3N(CH3)CH2C(CH3)O)(dmap)* + H*", "covered_by": "Al*, 20 in the cell, or 12.2 a nm²", "abbreviations": {"dmap": "1-dimethylamino-2-propoxide, C5H12NO"}, "face": "NiAl(110)", "about": "Part of a network of reactions for the thermal atomic layer deposition of NiAl on itself. The slab was cut from the crystal at rev-vdW-DF2's lattice (a = 2.881 Å), and is 6.2 Å thick, with its lowest 50% of atoms held and Al and Ni outermost. In rev-vdW-DF2 it had the lowest surface energy of 8 endings of 5 low-index faces that aren't polar, each in its smallest cell, at chemical potentials midway between those of the film's equilibria with its two neighbouring solids. In rev-vdW-DF2's tests of this slab with Cl, CO and an adatom, a finer k-mesh than the energies' moved an energy of adsorption by up to 0.02 eV (1.2%), a wider cell (where the site was the same) by 0.01 eV (1.1%), and more held layers by 0.04 eV (2.9%), where the percentages are of those energies' mean size.", "method": "Plane-wave PAW DFT in our DFT code. rev-vdW-DF2 made the structures and vibrations, from starts that learned potentials proposed, and r²SCAN+rVV10, optB88-vdW and RPBE are single points on those structures. optB88-vdW is close kin to rev-vdW-DF2, so their agreement shows little. RPBE has no dispersion, so it binds large fragments too weakly, to the slab and to each other. A star marks what is adsorbed. Energies are electronic, with no zero-point energy unless they say so. PET-MAD ran with D3 dispersion. The slab is Al56Ni56, with its lowest 56 atoms held, in a cell of 1.64 nm² by 27.5 Å, with a dipole correction. Its k-mesh is 2×2 shifted for structures and 3×3 for energies, which are extrapolated from a Gaussian smearing of 0.2 eV. Each energy had a search for lower electronic states. rev-vdW-DF2's also tested for a magnet, and the other methods have spin only where it found one. In a bond or a structure the slab's atoms are marked (s) and the layer's (l), and z is from the slab's highest atom under the layer alone. Atoms count as bonded within 1.22 times the sum of their covalent radii plus 0.1 Å, and hollows of different stacking aren't told apart. Wavenumbers are with the slab held still, so by the reduced mass the stretch of a bond to one of its atoms is too low, by up to about half where that atom is much the lighter. The layer is held still too, so the stretch of a heavy atom's bond to one of its light atoms can be several times too low. The layer serves as the surface. Its atoms stay near their places in the lowest arrangement found in which all touch the slab, and none of the slab's moves by over about 1.8 Å. Each energy is taken against that layer alone. Whatever the equation names is added to the whole layer. Whether such a layer would form, or last at a process's temperature, isn't tested here. Each reactant and product is at its lowest found, in a cell of its own with the whole layer. But Ni(dmap)2* was sought by landing the free molecule, so a lower form may lie behind a barrier. A path may pass through such a form, and the values still count from the given one.", "the_layer_alone_in_rev-vdW-DF2": {"copies_by_their_bonds": {"Al to 1 Al and 2 Ni": 10, "Al to 2 Al and 1 Ni": 6, "Al to 2 Al and 2 Ni": 4}, "contacts_of_bonding_length_between_copies": {"Al–Al": 47}}, "search": "The learned potential PET-MAD began 18 scans and 40 guesses with the bonds half made, and refined the lowest. DFT tried 2 of its lowest paths, and a lower one may exist. Moves between sites are taken to be faster than the step.", "known_errors": ["Against 15 barriers of small molecules on Ru, Rh, Ir and NiAl, derived from measurements (three are those of functionals that match molecular beams, one of them RPBE), the mean absolute error was 0.41 eV (46% of the mean size) in rev-vdW-DF2, 0.50 (55%) in r²SCAN+rVV10, 0.35 (39%) in optB88-vdW and 0.16 (18%) in RPBE. On average rev-vdW-DF2 put the 7 from the gas 0.56 eV (77%) too low, the 5 splittings on the surface 0.29 eV (31%) too low and the 3 recombinations 0.28 eV (22%) too high. In rev-vdW-DF2, 29 differences between them of over 0.2 eV (0.87 on average) were 58% off, and 86% had the right sign. So rev-vdW-DF2 missed our pass mark (0.2 eV and 25%, with differences under 50% off and 85% right in sign). RPBE met it. Trends between faces are barely tested. No measured case had a halogen, a precursor or a large ligand, or was on Mo or a silicide.", "In all 26 whole reactions that were checked against tabulated enthalpies (of metal halides, carbonyls and RuO₄), all four methods put the way from the gaseous precursor to the film too far uphill, by a mean 1.6 to 1.9 eV a molecule (47% to 57% of the mean size). Their spread doesn't show this error, and how it's shared among the steps is unknown.", "That check is of clean faces. Among spectators only two values were checked, water's binding among O on Ru and CO's barrier to burning among O on Rh (with 0.44 of a layer, against the measured 0.5), and the mean absolute error was 0.18 eV (20% of the mean size) in rev-vdW-DF2, 0.33 (37%) in r²SCAN+rVV10, 0.18 (21%) in optB88-vdW and 0.27 (30%) in RPBE. These are too few for a pass.", "A lower arrangement may exist. A fragment that is no step's reactant has seldom had such a start.", "Of 161 random states and tops on covered faces, a search twice as long from another seed found one lower by over 0.1 eV for 29 (18%), by 1.12 eV at most, and only a higher one for 25. It found one for 1 of the 2 that had none.", "In 14 random cases with no spin in the narrower cells, VASP's r²SCAN+rVV10 gave the saddles' heights over their two ends within 0.008 eV of this program's on average (1.0% of their mean size), and 0.04 eV at worst."], "outcome": "On the lowest proposed path DFT couldn't converge this step's saddle, so the barrier is only an estimate, which may be too high or too low. The top is no stationary point: DFT relaxed it with its reacting coordinates held where PET-MAD's path was highest, and with springs on any other bond within the adsorbate that was about to part. ", "top_above_the_reactants_eV": {"clean": {"rev-vdW-DF2": 1.31, "r²SCAN+rVV10": 1.27, "optB88-vdW": 1.44, "RPBE": 1.71}}, "top_above_the_free_molecule_eV": {"clean": {"rev-vdW-DF2": -0.71, "r²SCAN+rVV10": -1.22, "optB88-vdW": -0.9, "RPBE": 1.42}}, "in_rev-vdW-DF2": {"apart": {"Ni(dmap)2*": "O to 1 Al (×2)"}, "at_the_top": {"bonds_to_the_slab_Å": {"H7–Al(l)": [1.71], "O27–Al(l)": [1.8]}, "own_bonds_Å": {"C2–C6": 1.5, "Ni1–O8": 1.98, "C6–O8": 1.27, "C6–C9": 1.51, "Ni1–N12": 2.14, "C9–N12": 1.49, "N12–C13": 1.48, "N12–C17": 1.47, "C21–C25": 1.52, "Ni1–O27": 2.04, "C25–O27": 1.44, "C25–C28": 1.53, "Ni1–N31": 2.18, "C28–N31": 1.49, "N31–C32": 1.48, "N31–C36": 1.48}, "bader_charge_e": -1.02, "bader_charges_e": {"Ni1": 0.7, "C2": 0.01, "C6": 0.79, "O8": -1.12, "C9": 0.26, "N12": -0.93, "C13": 0.31, "C17": 0.3, "C21": 0.01, "C25": 0.49, "O27": -1.32, "C28": 0.28, "N31": -0.93, "C32": 0.3, "C36": 0.31}, "work_function_eV": {"the_layer_alone": 4.48, "with_it": 3.01}, "moment_of_the_cell_μB": 1.17, "wavenumbers_cm-1": "219i 32 44 46 54 60 77 100 102 126 132 145 160 170 175 186 192 212 232 237 240 254 264 270 279 297 313 329 352 367 396 402 436 440 456 473 531 537 594 655 697 791 809 837 849 896 900 927 961 972 974 987 996 1005 1032 1061 1077 1079 1104 1118 1150 1153 1166 1182 1217 1222 1261 1262 1299 1320 1323 1323 1343 1344 1364 1380 1382 1387 1402 1408 1410 1413 1418 1422 1424 1429 1432 1437 1444 1447 1451 1456 1464 1491 2801 2841 2879 2881 2883 2887 2888 2897 2905 2930 2933 2979 2980 2982 3001 3003 3009 3023 3024 3027 3034 3050 3074"}}, "notes": ["Ni(dmap)2* is taken as it lands from the gas, with no full bond from its Ni to the slab. A form with one may be much lower, and may be the one in which it lands on another face.", "Past the top further bonds part, to give Ni(CH3N(CH3)CH2C(CH3)O)* + dmap* + H*, so the path doesn't end at the equation's products."], "run_times": ["a search for a fragment's layers with the learned potential PET-MAD (146 atoms): 3,855 s on 16 vCPUs (AMD EPYC).", "anneals by molecular dynamics, and relaxations with a learned potential, and not DFT (132 atoms): 59 s on one shared H100.", "relaxations with a learned potential, and not DFT (132 atoms): 1 s on one shared H100.", "rev-vdW-DF2 relaxation of a slab in our DFT code, 4 runs (132 atoms): 71 to 96 s each on 16 vCPUs (AMD EPYC).", "rev-vdW-DF2 single point on a slab in our DFT code, with a search for lower electronic states, 3 runs (132 atoms): 49 to 558 s each on 16 vCPUs (AMD EPYC).", "a search for a fragment's poses with the learned potential PET-MAD (171 atoms): 2,351 s on 16 vCPUs (Intel Xeon).", "a search for a step's saddles with the learned potential PET-MAD (171 atoms): 3,931 s on 16 vCPUs (Intel Xeon).", "rev-vdW-DF2 search for a saddle and its ends in our DFT code, with the learned potential PET-MAD choosing the steps (171 atoms): 28,343 s on 16 vCPUs (Intel Xeon).", "r²SCAN+rVV10 single point on a slab in our DFT code, with a search for lower electronic states (132 atoms): 943 s on 16 vCPUs (Intel Xeon).", "optB88-vdW single point on a slab in our DFT code, with a search for lower electronic states (132 atoms): 141 s on 16 vCPUs (Intel Xeon).", "RPBE single point on a slab in our DFT code, with a search for lower electronic states (132 atoms): 125 s on 16 vCPUs (Intel Xeon).", "rev-vdW-DF2 single point on a slab in our DFT code, with a search for lower electronic states (171 atoms): 805 s on 32 vCPUs (Intel Xeon).", "r²SCAN+rVV10 single point on a slab in our DFT code, with a search for lower electronic states (171 atoms): 358 s on 32 vCPUs (AMD EPYC).", "optB88-vdW single point on a slab in our DFT code, with a search for lower electronic states (171 atoms): 233 s on 32 vCPUs (AMD EPYC).", "RPBE single point on a slab in our DFT code, with a search for lower electronic states (171 atoms): 205 s on 32 vCPUs (Intel Xeon).", "rev-vdW-DF2 force constants of an adsorbate by finite differences in our DFT code, 7 runs (171 atoms): 1,662 to 4,945 s each on 16 vCPUs (AMD EPYC, Intel Xeon)."]}